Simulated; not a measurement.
{"material": "amorphous Zn₅₆Ge₂₂Ga₁₄Zr₈ oxide", "family": "amorphous oxide semiconductors", "design": {"base": "Zn", "second": "Zr", "second_percent": 8, "third": "Ge", "third_percent": 22, "fourth": "Ga", "fourth_percent": 14}, "nominal_atomic_percent": {"Ga": 5.91, "Ge": 9.28, "O": 57.81, "Zn": 23.63, "Zr": 3.38}, "method": "One cell of this glass, which learned potentials quenched from the melt and DFT then relaxed. One cell's values scatter about the glass's. Springs kept the hot anions from pairing. So fast a quench leaves more disorder than a real glass has, and the composition may really crystallise or unmix. VASP then calculated the cells in r²SCAN+rVV10 at one k-point, without spin. A cell counts as relaxed if no force is over 0.15 eV/Å. A learned potential proposes how the ions follow a strain or a field, and directions in which it slides are pinned. That can leave one cell's modulus a fifth too high. The moduli are Voigt's averages, an upper bound. Neighbours are counted within 1.32 times the cation's usual distance to its three nearest anions, and their means are over the cations. The mean bond length averages each kind of bond's median. The formation energy is from the elements' crystals and molecules, whose runs had their own cutoff and k-meshes, with no correction. The electrons' responses are plain r²SCAN's. The spectrum is of independent electrons on a finer mesh, with the empty bands raised by HSE06's shift. Tauc's line is fitted where α is 30,000 to 200,000 per cm, and no gap is given where it ends well below the cells' lowest transitions. The index is at 633 nm, from ε∞ in a finite field, with that spectrum's dispersion.", "check_against_measurements": {"summary": "Against measurements on dense films and bulk glasses of oxides and oxynitrides, this method's mean error, and its root-mean-square error in a change, were: density 1% low and 5% (45 cases); Young's modulus 18% low and 21% (29 cases); index 1% high and 3% (34 cases); dielectric constant κ 3% low and 37% (76 cases); Tauc gap 13% low and 23% (31 cases, and 1 with no value). Over amorphous materials of all sorts, they were 1% high and 2% for 50 bond lengths, and 1% high and 13% for 53 coordination numbers. No formation energy or thermal conductivity was compared.", "properties": {"density": {"bar": "met", "least_change_taken_as_resolved": "12%"}, "Young's modulus": {"bar": "missed, with an error in a change of 21% (23% among films), against a bar of 11% and 64% for predicting no change", "least_change_taken_as_resolved": "26%"}, "refractive index": {"bar": "missed, with an error in a change of 4.1% among films, against a bar of 3.5% and 19% for predicting no change", "least_change_taken_as_resolved": "7%"}, "dielectric constant κ": {"bar": "missed, with an error in a change of 37% (45% among films), against a bar of 15% and 90% for predicting no change", "least_change_taken_as_resolved": "57%"}, "mean bond length": {"bar": "missed, with an error in a change of 2.7% among films, against a bar of 2% and 22% for predicting no change", "least_change_taken_as_resolved": "4%"}, "mean coordination number": {"bar": "missed, with an error in a change of 13% (15% among films), against a bar of 10% and 69% for predicting no change", "least_change_taken_as_resolved": "17%"}}}, "atoms_in_the_cell": {"Ga": 6, "Ge": 10, "O": 59, "Zn": 24, "Zr": 3}, "density_g_per_cm3": 5.177, "youngs_modulus_gpa": 103.421, "mean_coordination": 4.698, "mean_bond_length_angstrom": 1.958, "formation_energy_ev_per_atom": -1.883, "static_dielectric_constant": 11.989, "refractive_index": 1.924, "bulk_modulus_gpa": 94.449, "shear_modulus_gpa": 39.249, "electronic_dielectric_constant": 3.583, "hse06_gap_between_levels_at_gamma_ev": 3.277, "failures": [], "structure_from_the_learned_potential": {"cubic_cell_side_angstrom": 10.858, "positions_angstrom": {"Ga": [[5.611, 10.611, 9.692], [10.275, 0.146, 7.997], [1.355, 2.065, 1.749], [9.402, 6.798, 10.154], [3.882, 8.18, 8.864], [5.938, 3.623, 2.816]], "Ge": [[8.658, 9.946, 0.125], [1.861, 5.972, 9.369], [1.583, 2.022, 7.352], [8.297, 5.542, 4.128], [9.122, 5.255, 7.426], [0.839, 8.34, 7.806], [2.558, 4.527, 3.283], [6.555, 8.026, 0.384], [5.564, 7.995, 6.506], [3.93, 1.235, 1.359]], "O": [[10.699, 2.67, 0.909], [3.101, 6.999, 10.146], [0.836, 7.168, 6.317], [8.833, 6.741, 8.308], [5.508, 1.812, 2.449], [6.858, 4.45, 4.332], [1.114, 0.752, 3.123], [0.555, 7.202, 9.14], [10.417, 9.258, 7.001], [5.03, 1.073, 0.023], [8.462, 10.739, 7.767], [10.709, 4.569, 7.776], [0.739, 10.099, 9.11], [7.596, 6.66, 0.129], [7.795, 7.139, 3.579], [9.458, 5.069, 2.964], [5.71, 4.94, 1.611], [2.399, 5.559, 4.778], [4.296, 0.887, 5.216], [9.746, 1.812, 8.982], [4.872, 4.123, 6.554], [7.08, 2.852, 9.939], [3.858, 9.739, 9.87], [7.921, 3.996, 7.671], [10.033, 10.526, 1.027], [2.056, 9.281, 4.85], [7.286, 8.134, 6.334], [4.194, 3.921, 3.848], [2.686, 5.725, 1.996], [6.304, 8.873, 9.72], [9.723, 9.118, 3.785], [6.944, 10.536, 4.529], [1.49, 2.621, 8.965], [2.826, 0.796, 7.582], [9.137, 8.78, 9.786], [2.631, 5.384, 7.935], [2.572, 8.606, 7.591], [0.212, 1.18, 6.586], [9.178, 4.833, 10.24], [5.046, 7.728, 1.164], [9.059, 5.636, 5.705], [2.223, 0.674, 0.516], [7.215, 1.88, 6.243], [7.684, 9.05, 1.362], [1.176, 3.451, 3.267], [10.31, 7.244, 0.9], [3.089, 2.745, 1.676], [1.943, 3.068, 5.974], [5.041, 7.078, 7.925], [7.593, 3.236, 1.716], [1.826, 8.736, 1.502], [4.645, 7.287, 5.169], [1.161, 4.964, 10.56], [7.584, 0.343, 10.44], [3.98, 10.532, 2.319], [9.577, 1.75, 3.756], [5.918, 0.831, 8.288], [4.891, 9.56, 6.816], [5.299, 5.079, 9.957]], "Zn": [[4.6, 5.073, 8.232], [6.839, 1.717, 0.755], [5.327, 0.259, 3.668], [4.568, 5.405, 5.11], [0.559, 2.063, 4.625], [0.107, 8.665, 5.15], [7.83, 8.831, 4.561], [8.152, 1.166, 4.778], [1.3, 5.11, 6.454], [3.647, 9.009, 0.904], [9.458, 3.265, 2.345], [4.26, 5.853, 0.699], [0.821, 9.825, 0.232], [3.137, 10.315, 6.183], [8.368, 8.737, 7.899], [6.73, 3.738, 6.175], [2.629, 7.478, 5.377], [9.172, 7.678, 2.323], [10.132, 10.85, 2.951], [2.488, 0.354, 9.443], [3.885, 2.698, 5.554], [5.871, 0.355, 6.392], [1.211, 6.747, 1.339], [2.174, 9.967, 3.062]], "Zr": [[10.652, 3.452, 9.879], [7.035, 4.602, 0.017], [7.741, 1.798, 8.366]]}}, "structure_relaxed_by_dft": {"cubic_cell_side_angstrom": 10.804, "positions_angstrom": {"Ga": [[5.496, 10.647, 9.652], [10.193, 0.136, 7.936], [1.312, 2.04, 1.759], [9.33, 6.795, 10.046], [3.974, 8.199, 8.8], [5.949, 3.612, 2.857]], "Ge": [[8.565, 9.958, 0.112], [1.89, 5.972, 9.32], [1.603, 2.003, 7.352], [8.304, 5.553, 4.067], [9.129, 5.254, 7.336], [0.857, 8.319, 7.733], [2.615, 4.335, 3.203], [6.471, 8.027, 0.414], [5.559, 7.905, 6.458], [3.913, 1.308, 1.402]], "O": [[10.629, 2.678, 0.891], [3.134, 7.004, 10.079], [0.84, 7.126, 6.264], [8.797, 6.74, 8.206], [5.49, 1.804, 2.483], [6.951, 4.394, 4.317], [1.097, 0.729, 3.135], [0.559, 7.189, 9.088], [10.35, 9.218, 6.918], [4.996, 1.201, 0.037], [8.366, 10.693, 7.692], [10.693, 4.549, 7.739], [0.688, 9.965, 9.065], [7.558, 6.688, 0.145], [7.712, 7.113, 3.506], [9.457, 5.186, 2.833], [5.727, 4.965, 1.681], [2.402, 5.469, 4.709], [4.269, 0.799, 5.229], [9.688, 1.789, 8.934], [4.863, 4.077, 6.573], [7.107, 2.903, 9.895], [3.778, 9.752, 9.842], [7.926, 4.003, 7.605], [10.0, 10.46, 0.96], [2.047, 9.219, 4.799], [7.279, 8.033, 6.238], [4.251, 3.851, 3.91], [2.706, 5.638, 2.007], [6.146, 8.848, 9.684], [9.673, 9.057, 3.706], [6.903, 10.483, 4.528], [1.487, 2.609, 8.97], [2.772, 0.725, 7.62], [9.043, 8.772, 9.718], [2.634, 5.32, 7.902], [2.595, 8.558, 7.544], [0.207, 1.203, 6.56], [9.151, 4.872, 10.189], [4.992, 7.714, 1.24], [9.152, 5.612, 5.606], [2.282, 0.826, 0.585], [7.162, 1.897, 6.197], [7.602, 9.074, 1.365], [1.094, 3.42, 3.292], [10.313, 7.339, 0.806], [3.053, 2.846, 1.821], [1.992, 3.032, 5.973], [5.066, 6.974, 7.876], [7.596, 3.239, 1.735], [1.788, 8.611, 1.493], [4.625, 7.247, 5.109], [1.157, 4.995, 10.539], [7.482, 0.383, 10.355], [3.954, 10.495, 2.3], [9.522, 1.751, 3.71], [5.839, 0.918, 8.245], [4.919, 9.465, 6.911], [5.272, 5.05, 9.983]], "Zn": [[4.598, 5.001, 8.252], [6.804, 1.759, 0.759], [5.277, 0.191, 3.654], [4.434, 5.363, 5.176], [0.554, 2.011, 4.645], [0.101, 8.608, 5.079], [7.786, 8.797, 4.476], [8.093, 1.202, 4.733], [1.328, 5.061, 6.382], [3.576, 8.973, 0.88], [9.469, 3.313, 2.361], [4.245, 5.842, 0.751], [0.501, 9.172, 0.126], [3.127, 10.205, 6.206], [8.336, 8.702, 7.778], [6.711, 3.767, 6.142], [2.592, 7.401, 5.216], [9.125, 7.626, 2.264], [10.07, 10.802, 2.881], [2.322, 0.323, 9.512], [3.928, 2.615, 5.582], [5.882, 0.31, 6.384], [1.194, 6.559, 1.325], [2.133, 9.894, 2.994]], "Zr": [[10.589, 3.443, 9.82], [7.027, 4.621, 0.077], [7.68, 1.824, 8.306]]}}, "run_times": ["melt and quench on the learned potential PET-MAD-S 1.6 (with VASP's single points, to correct its pressure), 6 runs (97 to 102 atoms): 2,259 to 3,826 s each on 16 vCPUs (AMD EPYC, Intel Xeon).", "r²SCAN+rVV10 relaxation in VASP, 6 runs (97 to 102 atoms): 925 to 2,146 s each on 16 vCPUs (AMD EPYC, Intel Xeon).", "r²SCAN response to a field in VASP, 4 runs (97 to 102 atoms): 1,915 to 3,125 s each on 16 vCPUs (AMD EPYC, Intel Xeon).", "r²SCAN+rVV10 force constants in VASP, 4 runs (97 to 102 atoms): 1,265 to 3,119 s each on 16 vCPUs (AMD EPYC).", "r²SCAN+rVV10 elastic constants in VASP, 6 runs (97 to 102 atoms): 2,205 to 5,213 s each on 16 vCPUs (AMD EPYC, Intel Xeon).", "HSE06 levels in VASP, 4 runs (97 to 102 atoms): 403 to 992 s each on 16 vCPUs (AMD EPYC, Intel Xeon).", "r²SCAN optical spectrum in VASP, 4 runs (97 to 102 atoms): 1,827 to 2,424 s each on 16 vCPUs (AMD EPYC)."]}